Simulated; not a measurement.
{"material": "amorphous Sn₆₃Hf₁₉Al₁₀In₈ oxide", "family": "amorphous oxide semiconductors", "design": {"base": "Sn", "second": "Al", "second_percent": 10, "third": "In", "third_percent": 8, "fourth": "Hf", "fourth_percent": 19}, "nominal_atomic_percent": {"Al": 3.44, "Hf": 6.53, "In": 2.75, "O": 65.64, "Sn": 21.65}, "method": "One cell of this glass, which learned potentials quenched from the melt and DFT then relaxed. One cell's values scatter about the glass's. Springs kept the hot anions from pairing. So fast a quench leaves more disorder than a real glass has, and the composition may really crystallise or unmix. VASP then calculated the cells in r²SCAN+rVV10 at one k-point, without spin. A cell counts as relaxed if no force is over 0.15 eV/Å. A learned potential proposes how the ions follow a strain or a field, and directions in which it slides are pinned. That can leave one cell's modulus a fifth too high. The moduli are Voigt's averages, an upper bound. Neighbours are counted within 1.32 times the cation's usual distance to its three nearest anions, and their means are over the cations. The mean bond length averages each kind of bond's median. The formation energy is from the elements' crystals and molecules, whose runs had their own cutoff and k-meshes, with no correction. The electrons' responses are plain r²SCAN's. ε∞ is from our DFT code, by perturbation theory on a 3×3×3 mesh, with the cells as VASP had relaxed them. The ions' part of κ is VASP's, with Born charges from a finite field at one k-point. The spectrum is VASP's, of independent electrons on a 3×3×3 mesh, with the empty bands raised by HSE06's shift. Tauc's line is fitted where α is 30,000 to 200,000 per cm, and no gap is given where it ends well below the cells' lowest transitions. The index is at 633 nm, from our DFT code's ε∞, with that spectrum's dispersion.", "check_against_measurements": {"summary": "Against measurements on dense films and bulk glasses of oxides and oxynitrides, this method's mean error, and its root-mean-square error in a change, were: density 1% low and 5% (45 cases); Young's modulus 18% low and 21% (29 cases); index 1% high and 3% (34 cases); dielectric constant κ 3% low and 37% (76 cases); Tauc gap 13% low and 23% (31 cases, and 1 with no value). Over amorphous materials of all sorts, they were 1% high and 2% for 50 bond lengths, and 1% high and 13% for 53 coordination numbers. No formation energy or thermal conductivity was compared. Those cases had ε∞ from VASP's finite field at one k-point, so the index and κ with our DFT code's ε∞ haven't been compared with measurements.", "properties": {"density": {"bar": "met", "least_change_taken_as_resolved": "12%"}, "Young's modulus": {"bar": "missed, with an error in a change of 21% (23% among films), against a bar of 11% and 64% for predicting no change", "least_change_taken_as_resolved": "26%"}, "refractive index": {"bar": "missed, with an error in a change of 4.1% among films, against a bar of 3.5% and 19% for predicting no change", "least_change_taken_as_resolved": "7%"}, "dielectric constant κ": {"bar": "missed, with an error in a change of 37% (45% among films), against a bar of 15% and 90% for predicting no change", "least_change_taken_as_resolved": "57%"}, "mean bond length": {"bar": "missed, with an error in a change of 2.7% among films, against a bar of 2% and 22% for predicting no change", "least_change_taken_as_resolved": "4%"}, "mean coordination number": {"bar": "missed, with an error in a change of 13% (15% among films), against a bar of 10% and 69% for predicting no change", "least_change_taken_as_resolved": "17%"}}}, "atoms_in_the_cell": {"Al": 3, "Hf": 7, "In": 3, "O": 67, "Sn": 22}, "density_g_per_cm3": 7.116, "youngs_modulus_gpa": 142.278, "mean_coordination": 5.971, "mean_bond_length_angstrom": 2.069, "formation_energy_ev_per_atom": -2.261, "static_dielectric_constant": 15.309, "refractive_index": 2.103, "tauc_gap_ev": 2.997, "bulk_modulus_gpa": 132.417, "shear_modulus_gpa": 53.856, "electronic_dielectric_constant": 4.257, "hse06_gap_between_levels_at_gamma_ev": 2.75, "failures": [], "structure_from_the_learned_potential": {"cubic_cell_side_angstrom": 10.781, "positions_angstrom": {"Al": [[3.824, 5.523, 1.806], [5.448, 4.95, 10.159], [8.36, 3.903, 9.556]], "Hf": [[10.372, 7.975, 4.013], [8.369, 9.753, 1.115], [2.125, 4.854, 4.853], [10.776, 2.459, 4.075], [10.681, 5.061, 1.68], [2.663, 3.082, 10.289], [3.211, 1.855, 5.514]], "In": [[1.462, 10.618, 2.17], [5.314, 8.196, 0.264], [5.737, 0.423, 7.152]], "O": [[10.682, 1.616, 7.77], [6.831, 4.788, 6.541], [6.685, 4.561, 1.923], [2.441, 7.363, 7.278], [3.425, 0.476, 1.673], [1.412, 9.475, 0.342], [3.492, 8.511, 10.043], [3.631, 3.515, 4.243], [6.493, 9.866, 3.934], [9.684, 4.936, 8.592], [4.439, 0.953, 4.105], [6.779, 6.609, 3.913], [2.09, 3.551, 8.422], [9.581, 9.132, 2.439], [6.927, 0.329, 9.011], [5.573, 1.904, 1.882], [8.793, 8.625, 10.184], [8.716, 9.045, 4.882], [7.854, 0.625, 2.36], [9.785, 2.814, 9.753], [2.479, 5.653, 9.916], [1.429, 2.999, 5.697], [1.153, 5.279, 6.779], [4.819, 5.644, 8.633], [0.781, 4.272, 3.392], [4.154, 10.073, 7.957], [6.468, 3.558, 4.364], [10.242, 0.617, 5.017], [1.906, 1.654, 3.544], [7.16, 8.003, 1.399], [9.267, 10.26, 7.799], [9.333, 0.412, 10.683], [3.904, 1.181, 9.895], [9.544, 6.364, 2.897], [1.499, 9.908, 8.197], [7.927, 2.799, 8.055], [6.229, 7.933, 9.16], [1.34, 8.948, 3.283], [6.067, 10.318, 0.712], [8.855, 5.411, 0.416], [1.523, 1.364, 10.547], [7.067, 5.113, 9.488], [7.391, 1.105, 5.946], [10.623, 1.1, 2.342], [9.482, 3.376, 1.9], [9.822, 6.758, 5.54], [0.134, 6.739, 0.525], [8.443, 7.213, 7.958], [3.346, 3.858, 1.461], [0.367, 7.449, 8.88], [5.021, 6.091, 0.655], [4.777, 3.358, 10.17], [2.162, 0.232, 5.992], [8.615, 2.314, 4.012], [1.503, 6.724, 4.422], [9.753, 3.507, 5.852], [3.739, 5.058, 6.151], [4.599, 2.052, 6.826], [4.364, 8.666, 2.236], [4.027, 5.904, 3.58], [0.626, 8.882, 5.92], [7.443, 2.604, 0.04], [3.875, 8.765, 4.995], [0.942, 3.726, 0.546], [5.697, 7.0, 6.182], [6.728, 9.378, 6.772], [2.48, 6.687, 1.722]], "Sn": [[0.159, 3.615, 7.515], [2.925, 9.21, 6.688], [2.963, 5.517, 7.972], [7.49, 2.774, 2.314], [7.773, 3.104, 5.925], [2.98, 7.806, 3.481], [10.506, 2.009, 0.604], [3.655, 2.29, 2.657], [1.856, 7.474, 10.659], [2.65, 10.407, 9.747], [6.579, 6.291, 7.881], [7.744, 9.078, 8.487], [7.686, 6.237, 2.095], [0.258, 10.704, 6.745], [8.895, 1.192, 8.825], [5.779, 1.499, 10.564], [5.127, 10.495, 2.613], [0.328, 7.156, 6.931], [5.486, 5.216, 4.979], [9.517, 6.715, 9.761], [8.316, 0.216, 4.333], [6.812, 8.27, 5.089]]}}, "structure_relaxed_by_dft": {"cubic_cell_side_angstrom": 10.773, "positions_angstrom": {"Al": [[3.822, 5.516, 1.804], [5.445, 4.954, 10.142], [8.361, 3.917, 9.581]], "Hf": [[10.375, 7.967, 4.013], [8.375, 9.747, 1.122], [2.114, 4.856, 4.838], [10.759, 2.458, 4.072], [10.676, 5.047, 1.679], [2.67, 3.082, 10.278], [3.21, 1.853, 5.508]], "In": [[1.444, 10.604, 2.166], [5.311, 8.195, 0.264], [5.725, 0.43, 7.141]], "O": [[10.676, 1.617, 7.763], [6.835, 4.799, 6.531], [6.674, 4.559, 1.931], [2.446, 7.354, 7.267], [3.418, 0.464, 1.67], [1.4, 9.456, 0.344], [3.49, 8.504, 10.033], [3.615, 3.514, 4.224], [6.481, 9.868, 3.945], [9.693, 4.937, 8.592], [4.436, 0.946, 4.104], [6.769, 6.603, 3.905], [2.084, 3.543, 8.414], [9.601, 9.122, 2.434], [6.926, 0.342, 9.002], [5.565, 1.901, 1.878], [8.793, 8.619, 10.181], [8.707, 9.03, 4.866], [7.835, 0.614, 2.37], [9.775, 2.813, 9.749], [2.484, 5.636, 9.904], [1.422, 2.997, 5.687], [1.152, 5.273, 6.76], [4.815, 5.654, 8.625], [0.784, 4.262, 3.386], [4.156, 10.071, 7.96], [6.451, 3.544, 4.367], [10.236, 0.614, 5.021], [1.891, 1.64, 3.545], [7.165, 8.003, 1.402], [9.266, 10.249, 7.794], [9.312, 0.418, 10.675], [3.892, 1.188, 9.901], [9.539, 6.35, 2.895], [1.495, 9.896, 8.198], [7.925, 2.809, 8.053], [6.232, 7.934, 9.158], [1.35, 8.947, 3.296], [6.067, 10.315, 0.695], [8.851, 5.38, 0.401], [1.519, 1.366, 10.531], [7.064, 5.118, 9.474], [7.391, 1.106, 5.956], [10.598, 1.103, 2.346], [9.468, 3.375, 1.912], [9.799, 6.746, 5.536], [0.132, 6.721, 0.523], [8.441, 7.214, 7.948], [3.353, 3.852, 1.448], [0.375, 7.441, 8.876], [5.021, 6.086, 0.654], [4.784, 3.357, 10.142], [2.168, 0.227, 5.992], [8.602, 2.315, 4.017], [1.494, 6.729, 4.408], [9.746, 3.492, 5.852], [3.74, 5.029, 6.141], [4.596, 2.071, 6.83], [4.375, 8.665, 2.236], [4.02, 5.904, 3.575], [0.608, 8.871, 5.913], [7.435, 2.618, 0.052], [3.886, 8.754, 4.995], [0.948, 3.715, 0.549], [5.674, 7.003, 6.176], [6.727, 9.376, 6.766], [2.482, 6.682, 1.715]], "Sn": [[0.16, 3.618, 7.512], [2.932, 9.201, 6.689], [2.968, 5.508, 7.955], [7.475, 2.77, 2.318], [7.761, 3.108, 5.932], [2.991, 7.808, 3.477], [10.497, 2.005, 0.604], [3.637, 2.277, 2.651], [1.854, 7.461, 10.643], [2.641, 10.397, 9.751], [6.575, 6.298, 7.868], [7.742, 9.08, 8.482], [7.681, 6.229, 2.095], [0.261, 10.691, 6.747], [8.888, 1.197, 8.811], [5.782, 1.497, 10.545], [5.138, 10.499, 2.602], [0.325, 7.143, 6.923], [5.479, 5.211, 4.972], [9.511, 6.712, 9.751], [8.306, 0.216, 4.347], [6.801, 8.264, 5.084]]}}, "run_times": ["r²SCAN response to a field in our DFT code, 4 runs (99 to 102 atoms): 32 to 37 s each on one H100."]}